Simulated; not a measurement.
{"material": "amorphous Fe₆₁Co₁₉Zr₁₄B₆", "nominal_atomic_percent": {"B": 6.0, "Co": 19.0, "Fe": 61.0, "Zr": 14.0}, "how_its_cells_were_made": "The learned potential PET-OMat-S 1.0 cooled 4 melts of about 100 atoms (starting temperature 3100 to 3500 K) at 85 to 97 K/ps, with its pressure corrected to DFT's, to 45% of their starting temperature, and then to 300 K in a few ps. VASP, in r²SCAN at one k-point, with collinear spin from a ferromagnetic start, then relaxed each glass's atoms and volume at 0 K. So fast a quench leaves more disorder than a real glass has, and the composition may really crystallise or unmix.", "cell": "Number 4 of 4. One cell's values scatter about the glass's.", "atoms_in_the_cell": {"B": 6, "Co": 20, "Fe": 62, "Zr": 14}, "structure": {"method": "A learned potential's quench, relaxed in r²SCAN by VASP.", "cubic_cell_side_angstrom": 10.945, "positions_angstrom": {"B": [[2.81, 9.93, 8.21], [1.69, 3.13, 5.17], [5.77, 2.83, 0.72], [8.68, 2.52, 6.73], [1.44, 4.27, 10.55], [4.76, 5.9, 0.75]], "Co": [[7.77, 2.89, 0.16], [5.72, 9.26, 4.4], [3.55, 5.54, 2.38], [9.76, 1.31, 9.96], [5.88, 8.03, 8.28], [10.55, 2.79, 5.48], [1.39, 6.33, 9.18], [7.78, 6.08, 7.69], [6.99, 1.46, 6.15], [0.07, 5.87, 0.1], [7.54, 9.77, 9.3], [5.18, 0.29, 5.54], [10.15, 5.51, 2.12], [2.29, 9.26, 2.0], [9.49, 9.95, 10.76], [1.02, 2.29, 9.53], [1.06, 2.63, 3.34], [3.23, 10.31, 4.39], [4.77, 0.44, 3.05], [5.99, 4.61, 1.73]], "Fe": [[4.99, 10.62, 8.66], [10.69, 4.88, 4.28], [5.47, 9.25, 2.1], [7.63, 8.17, 3.04], [9.64, 10.4, 8.29], [10.34, 2.04, 7.8], [3.3, 1.77, 4.88], [7.59, 9.47, 0.94], [9.17, 7.47, 1.06], [1.13, 4.68, 6.5], [10.13, 8.09, 9.54], [6.38, 0.73, 0.76], [8.36, 2.74, 4.59], [6.99, 2.61, 2.47], [9.62, 3.25, 2.45], [5.01, 2.1, 9.89], [1.07, 8.03, 0.29], [1.34, 4.31, 1.78], [9.34, 5.8, 9.4], [8.68, 3.59, 8.83], [3.6, 3.93, 6.04], [2.23, 2.35, 0.51], [10.61, 8.93, 6.43], [2.09, 9.16, 6.23], [1.23, 6.84, 2.53], [0.85, 6.95, 5.25], [1.02, 9.03, 4.06], [6.54, 7.07, 0.9], [1.17, 8.6, 8.38], [4.92, 5.07, 4.46], [7.63, 7.48, 9.89], [4.48, 9.16, 6.63], [0.95, 0.07, 7.85], [10.69, 6.6, 7.46], [9.86, 1.16, 3.53], [9.07, 6.69, 5.71], [3.95, 4.0, 0.29], [8.47, 8.3, 7.58], [4.74, 2.08, 7.26], [10.25, 3.57, 10.91], [5.67, 2.57, 4.56], [9.48, 4.49, 6.71], [0.12, 1.59, 1.28], [3.18, 8.76, 9.83], [1.88, 2.39, 7.12], [3.86, 7.79, 1.09], [3.01, 1.06, 9.11], [9.13, 0.49, 6.06], [9.95, 7.43, 3.65], [8.77, 9.17, 4.97], [2.28, 5.05, 4.26], [3.19, 0.34, 6.78], [0.26, 4.31, 8.69], [5.6, 9.03, 10.49], [8.33, 5.17, 0.68], [6.91, 9.97, 6.68], [2.59, 5.99, 0.22], [5.08, 5.66, 7.59], [1.9, 0.52, 2.67], [4.45, 6.7, 9.7], [5.53, 6.77, 2.9], [8.75, 0.96, 1.17]], "Zr": [[7.81, 5.27, 3.54], [6.32, 4.77, 9.85], [7.4, 1.31, 8.65], [3.88, 2.93, 2.62], [3.89, 0.08, 0.6], [0.85, 0.53, 5.29], [2.94, 6.75, 7.05], [6.72, 4.0, 6.61], [3.23, 4.04, 8.78], [10.28, 9.71, 2.25], [6.35, 7.23, 5.71], [1.02, 10.61, 10.44], [7.36, 0.14, 3.54], [3.44, 7.75, 4.07]]}}, "density": {"method": "The volume that VASP's r²SCAN gave after the learned potential's quench.", "known_error": "Against 31 measured amorphous metals it was 3% high on average, and its root-mean-square error in a change was 9%.", "g_per_cm3": 7.58}}